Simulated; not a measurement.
{"fragment": "CCHCHCHC", "formula": "C5H3", "face": "θ-CuAl₂(101)", "about": "Part of a network of reactions for the thermal atomic layer deposition of CuAl2 on itself. The slab was cut from the crystal at rev-vdW-DF2's lattice (a = 6.044, c = 4.870 Å), and is 6.3 Å thick, with its lowest 42% of atoms held and Al and Cu outermost. In rev-vdW-DF2 its surface energy is 20% above that of the lowest face that was tried, (001), at chemical potentials midway between those of the film's equilibria with its two neighbouring solids. In rev-vdW-DF2's tests of this slab with Cl, CO and an adatom, a finer k-mesh than the energies' moved an energy of adsorption by up to 0.03 eV (2.5%), a wider cell (where the site was the same) by 0.01 eV (1.1%), and more held layers by 0.11 eV (10.4%), where the percentages are of those energies' mean size. By rev-vdW-DF2's static energies this ending would take up more Al even at the film's Al-poor limit, so a lone fragment here binds to a face that would probably be partly covered. The film is taken to be this form of the crystal, though it may grow in another, or be amorphous.", "method": "Plane-wave PAW DFT. rev-vdW-DF2 made the structures and vibrations, from starts that learned potentials proposed, and r²SCAN+rVV10, optB88-vdW and RPBE are single points on those structures. optB88-vdW is close kin to rev-vdW-DF2, so their agreement shows little, and RPBE has no dispersion, so it binds large fragments too weakly. A star marks what is adsorbed. Each fragment is alone in its cell on a clean face, where a film that grows is crowded and rough. Energies are electronic, with no zero-point energy unless they say so. The slab is Al48Cu24, with its lowest 30 atoms held, in a cell of 1.41 nm² by 22.5 Å, with a dipole correction. Its k-mesh is 2×2 shifted for structures and 3×3 shifted for energies, which are extrapolated from a Gaussian smearing of 0.2 eV. Each energy had a search for lower electronic states. rev-vdW-DF2's also tested for a magnet, and the other methods have spin only where it found one. Free molecules and solids were relaxed in rev-vdW-DF2 too, in cells and meshes of their own, and each method has one cutoff for them and the slab. Atoms count as bonded within 1.22 times the sum of their covalent radii plus 0.1 Å, and hollows of different stacking aren't told apart. Wavenumbers are with the slab held still, so by the reduced mass the stretch of a bond to one of its atoms is too low, by up to about half where that atom is much the lighter.", "search": "The learned potential PET-MAD relaxed 112 starts, which were made by docking it at random sites. It then tried 96 changes to the lowest. Another learned potential relaxed 144 more starts. DFT relaxed 5 of the proposed structures.", "known_errors": ["Against 9 binding energies of H, O and small molecules on Ru, Rh and Ir, derived from measurements, the mean absolute error was 0.33 eV (29% of the mean size) in rev-vdW-DF2, 0.49 (43%) in r²SCAN+rVV10, 0.33 (29%) in optB88-vdW and 0.29 (25%) in RPBE. In rev-vdW-DF2, all of them were too strong. RPBE's error is mostly that of NH₃ and two alkanes, which it binds too weakly or not at all. In rev-vdW-DF2, 7 differences between them of over 0.2 eV (0.61 on average) were 25% off, and 100% had the right sign. So rev-vdW-DF2 missed our pass mark (0.2 eV and 25%, with differences under 50% off and 85% right in sign). Trends between faces are barely tested. No measured case had a halogen, a precursor or a large ligand, or was on Mo or a compound.", "A random 75 early fragments were searched again, about three times as hard and from another seed. In rev-vdW-DF2 that found a state over 0.1 eV lower (3% of a mean formation energy) in 6 of them, by at most 0.8 eV. The larger ones among them had had about 50 to 65 starts on PET-MAD, where later ones have 112."], "first_starts_that_became_something_else_on_PET-MAD": {"cyclo[CCCHCHCH]*": 9, "cyclo[CCH(CHC)CH]*": 4, "[CH]1[C]2[C]3[CH][CH]123*": 1, "CHCCHCHC*": 1}, "formation_energy_eV": {"reaction": "5 CH4(g) → CCHCHCHC* + 8.5 H2(g)", "rev-vdW-DF2": 7.02, "r²SCAN+rVV10": 7.66, "optB88-vdW": 6.87, "RPBE": 8.7, "range": "1.83 eV, 24% of their mean size (0.79 eV without RPBE)", "signs": "agree"}, "in_rev-vdW-DF2": {"bonded": "C to 2 Al and 1 Cu; C to 1 Cu; C to 1 Al (×2); C to 3 Al", "bonds_to_the_slab_Å": {"C1–Al(s)": [1.97, 1.99], "C1–Cu(s)": [2.1], "C2–Cu(s)": [2.17], "C4–Al(s)": [2.28], "C6–Al(s)": [2.45], "C8–Al(s)": [2.0, 2.04, 2.07]}, "own_bonds_Å": {"C1–C2": 1.41, "C2–H3": 1.1, "C2–C4": 1.48, "C4–H5": 1.1, "C4–C6": 1.42, "C6–H7": 1.1, "C6–C8": 1.42}, "bader_charge_e": -3.62, "bader_charges_e": {"C1": -1.41, "C2": -0.09, "H3": 0.03, "C4": -0.34, "H5": 0.04, "C6": -0.13, "H7": 0.02, "C8": -1.74}, "work_function_eV": {"clean": 4.6, "with_it": 4.31}, "d_band_centre_of_the_bonded_atoms_when_clean_eV": -3.3, "largest_move_of_a_slab_atom_Å": 0.69, "wavenumbers_cm-1": "204 211 245 292 329 396 415 484 516 577 768 823 849 853 887 1088 1214 1241 1322 1370 1407 2910 2966 3028", "poses_and_their_eV_above_it_on_the_structures_mesh": [["C to 2 Al and 1 Cu; C to 1 Cu; C to 1 Al (×2); C to 3 Al", 0.0], ["C to 2 Al and 1 Cu; C to 1 Cu; C to 3 Al", 0.22], ["C to 2 Al and 1 Cu (×2)", 0.24]], "structure_Å": "C1 0.00 0.00 0.96; C2 0.19 -1.22 1.63; H3 -0.62 -1.67 2.23; C4 1.46 -1.96 1.76; H5 1.50 -2.67 2.59; C6 2.71 -1.66 1.15; H7 3.54 -2.27 1.54; C8 2.98 -0.74 0.10; Al(s) 1.50 0.56 -0.22; Cu(s) -0.44 -1.51 -0.42; Al(s) -1.53 0.91 0.13; Al(s) 1.37 -3.30 -0.08; Al(s) 3.73 -1.38 -1.72; Al(s) 4.42 0.70 0.00"}, "run_times": ["a search for a fragment's poses with the learned potential PET-MAD (80 atoms): 744 s on 16 vCPUs (AMD EPYC).", "relaxations with a learned potential, and not DFT (80 atoms): 13 s on one shared H100.", "rev-vdW-DF2 relaxation of a slab, 6 runs (72 to 80 atoms): 53 to 447 s each on 16 vCPUs (AMD EPYC, Intel Xeon).", "rev-vdW-DF2 single point on a slab, with a search for lower electronic states, 3 runs (72 to 80 atoms): 18 to 276 s each on 16 vCPUs (AMD EPYC, Intel Xeon).", "r²SCAN+rVV10 single point on a slab, with a search for lower electronic states, 2 runs (72 to 80 atoms): 123 to 152 s each on 16 vCPUs (AMD EPYC, Intel Xeon).", "optB88-vdW single point on a slab, with a search for lower electronic states, 2 runs (72 to 80 atoms): 28 to 72 s each on 16 vCPUs (AMD EPYC, Intel Xeon).", "RPBE single point on a slab, with a search for lower electronic states, 2 runs (72 to 80 atoms): 21 to 30 s each on 16 vCPUs (AMD EPYC).", "rev-vdW-DF2 force constants of an adsorbate by finite differences in the DFT code, 2 runs (80 atoms): 361 to 392 s each on 16 vCPUs (AMD EPYC, Intel Xeon)."]}